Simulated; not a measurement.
{"fragment": "CH3CH2OH", "formula": "C2H6O", "covered_by": "acac*, 5 in the cell, or 3.1 a nm²", "abbreviations": {"acac": "acetylacetonate, C5H7O2"}, "face": "Ir(111)", "about": "Part of a network of reactions for the thermal atomic layer deposition of Ir on itself. The slab was cut from the crystal at rev-vdW-DF2's lattice (a = 3.859 Å), and is 11.1 Å thick, with its lowest 67% of atoms held. In rev-vdW-DF2's tests of this slab with Cl, CO and an adatom, a finer k-mesh than the energies' moved an energy of adsorption by up to 0.02 eV (1.0%), a wider cell (where the site was the same) by 0.05 eV (2.3%), and more held layers by 0.06 eV (2.9%), where the percentages are of those energies' mean size.", "method": "Plane-wave PAW DFT in our DFT code. rev-vdW-DF2 made the structures and vibrations, from starts that learned potentials proposed, and r²SCAN+rVV10, optB88-vdW and RPBE are single points on those structures. optB88-vdW is close kin to rev-vdW-DF2, so their agreement shows little. RPBE has no dispersion, so it binds large fragments too weakly, to the slab and to each other. A star marks what is adsorbed. Energies are electronic, with no zero-point energy unless they say so. PET-MAD ran with D3 dispersion. The slab is Ir150, with its lowest 100 atoms held, in a cell of 1.61 nm² by 32.5 Å, with a dipole correction. Its k-mesh is 2×2 shifted for structures and 3×3 shifted for energies, which are extrapolated from a Gaussian smearing of 0.2 eV. Each energy had a search for lower electronic states. rev-vdW-DF2's also tested for a magnet, and the other methods have spin only where it found one. In a bond or a structure the slab's atoms are marked (s) and the layer's (l), and z is from the slab's highest atom under the layer alone. Atoms count as bonded within 1.22 times the sum of their covalent radii plus 0.1 Å, and hollows of different stacking aren't told apart. Wavenumbers are with the slab held still, so by the reduced mass the stretch of a bond to one of its atoms is too low, by up to about half where that atom is much the lighter. The layer is held still too, so the stretch of a heavy atom's bond to one of its light atoms can be several times too low. The layer's copies are spectators, and whatever the equation names is added to them. Every structure has that same count, which stay whole on the slab but are arranged anew, and its energy is taken against the layer alone, as its own search arranged it, which needn't be the lowest way. What is added can squeeze the spectators into the rest of a small cell, which can cost more than on a wide face at this coverage. Only a metal atom that is added, bare or in a complex, may bond to spectators, and not if one of its ligands is their like. Any other bond to one counts as another species, and so as another step. Whether such a layer would form, or last at a process's temperature, isn't tested here.", "the_layer_alone_in_rev-vdW-DF2": {"copies_by_their_bonds": {"C to 1 Ir; O to 1 Ir (×2)": 3, "C to 1 Ir (×2); O to 1 Ir (×2)": 2}}, "known_errors": ["Against 9 binding energies of H, O and small molecules on Ru, Rh and Ir, derived from measurements, the mean absolute error was 0.33 eV (29% of the mean size) in rev-vdW-DF2, 0.49 (43%) in r²SCAN+rVV10, 0.33 (29%) in optB88-vdW and 0.29 (25%) in RPBE. In rev-vdW-DF2, all of them were too strong. RPBE's error is mostly that of NH₃ and two alkanes, which it binds too weakly or not at all. In rev-vdW-DF2, 7 differences between them of over 0.2 eV (0.61 on average) were 25% off, and 100% had the right sign. So rev-vdW-DF2 missed our pass mark (0.2 eV and 25%, with differences under 50% off and 85% right in sign). Trends between faces are barely tested. No measured case had a halogen, a precursor or a large ligand, or was on Mo or a compound.", "That check is of clean faces. Among spectators only two values were checked, water's binding among O on Ru and CO's barrier to burning among O on Rh (with 0.44 of a layer, against the measured 0.5), and the mean absolute error was 0.18 eV (20% of the mean size) in rev-vdW-DF2, 0.33 (37%) in r²SCAN+rVV10, 0.18 (21%) in optB88-vdW and 0.27 (30%) in RPBE. These are too few for a pass.", "A lower arrangement may exist. A fragment that is no step's reactant has seldom had such a start.", "Of 161 random states and tops on covered faces, a search twice as long from another seed found one lower by over 0.1 eV for 29 (18%), by 1.12 eV at most, and only a higher one for 25. It found one for 1 of the 2 that had none.", "In 14 random cases with no spin in the narrower cells, VASP's r²SCAN+rVV10 gave the saddles' heights over their two ends within 0.008 eV of this program's on average (1.0% of their mean size), and 0.04 eV at worst."], "search": "The learned potential PET-MAD relaxed 73 starts, and then 32 changes to the lowest. Some were set aside, as two spectators came within bonding distance (3 starts). Another learned potential relaxed the lowest again. DFT relaxed 4 of the proposed structures.", "reaction": "CH3CH2OH(g) → CH3CH2OH*", "its_energy_eV": {"covered": {"rev-vdW-DF2": -0.49, "r²SCAN+rVV10": -0.73, "optB88-vdW": -0.48, "RPBE": 1.14, "range": "1.87 eV, 263% of their mean size (0.25 eV without RPBE)", "signs": "differ, but only by RPBE's"}, "clean": {"rev-vdW-DF2": -0.79, "r²SCAN+rVV10": -1.0, "optB88-vdW": -0.83, "RPBE": 0.04}}, "rise_from_the_clean_face_eV": {"rev-vdW-DF2": 0.3, "r²SCAN+rVV10": 0.27, "optB88-vdW": 0.35, "RPBE": 1.11, "range": "0.84 eV, 166% of their mean size (0.08 eV without RPBE)", "signs": "agree"}, "in_rev-vdW-DF2": {"bonded": "O to 1 Ir", "bonded_on_the_clean_face": "O to 1 Ir", "bonds_to_the_slab_Å": {"O8–Ir(s)": [2.25]}, "own_bonds_Å": {"C1–H2": 1.1, "C1–H3": 1.1, "C1–H4": 1.1, "C1–C5": 1.51, "C5–H6": 1.1, "C5–H7": 1.11, "C5–O8": 1.45, "O8–H9": 1.0}, "bader_charge_e": 0.09, "bader_charges_e": {"C1": 0.03, "H2": -0.01, "H3": 0.03, "H4": -0.01, "C5": 0.47, "H6": -0.0, "H7": 0.03, "O8": -1.05, "H9": 0.61}, "work_function_eV": {"the_layer_alone": 3.24, "with_it": 3.21}, "wavenumbers_cm-1": "93 125 147 181 217 285 346 432 731 788 857 1022 1072 1137 1264 1306 1348 1388 1418 1425 1438 2873 2931 2957 3002 3020 3212", "to_the_nearest_spectators_Å": ["H9–O(l) 1.83", "H6–H(l) 2.12", "O8–H(l) 2.26"], "structure_Å": "C1 0.00 0.00 3.62; H2 -0.84 0.14 4.31; H3 -0.06 0.76 2.82; H4 0.94 0.15 4.17; C5 -0.07 -1.39 3.02; H6 0.01 -2.16 3.80; H7 -1.01 -1.54 2.46; O8 1.04 -1.59 2.11; H9 1.35 -2.53 2.16; Ir(s) 0.83 -1.34 -0.11; O(l) 2.47 -3.94 1.82; H(l) -1.97 -2.82 4.11; H(l) 2.92 -1.27 3.30"}, "notes": ["Some of the clean face's values are from a cell of another width."], "run_times": ["a search for a fragment's layers with the learned potential PET-MAD (276 atoms): 7,503 s on 16 vCPUs (AMD EPYC).", "anneals by molecular dynamics, and relaxations with a learned potential, and not DFT (220 atoms): 168 s on one shared H100.", "relaxations with a learned potential, and not DFT, 2 runs (220 to 229 atoms): 5 s each on one shared H100.", "rev-vdW-DF2 relaxation of a slab in our DFT code, 9 runs (220 to 229 atoms): 433 to 1,481 s each on 16 vCPUs (AMD EPYC, Intel Xeon).", "a run of our DFT code that needed more memory, 3 runs (220 to 229 atoms): 724 to 861 s each on 32 vCPUs (AMD EPYC).", "rev-vdW-DF2 single point on a slab in our DFT code, with a search for lower electronic states, 3 runs (220 to 229 atoms): 608 to 940 s each on 60 vCPUs (AMD EPYC, Intel Xeon).", "a search for a fragment's poses with the learned potential PET-MAD (159 atoms): 1,469 s on 16 vCPUs (Intel Xeon).", "a search for a fragment's poses among spectators with the learned potential PET-MAD (229 atoms): 1,598 s on 16 vCPUs (Intel Xeon).", "r²SCAN+rVV10 single point on a slab in our DFT code, with a search for lower electronic states, 2 runs (220 to 229 atoms): 445 to 615 s each on 32 vCPUs (AMD EPYC).", "optB88-vdW single point on a slab in our DFT code, with a search for lower electronic states, 2 runs (220 to 229 atoms): 180 to 199 s each on 32 vCPUs (AMD EPYC).", "RPBE single point on a slab in our DFT code, with a search for lower electronic states, 2 runs (220 to 229 atoms): 135 to 177 s each on 32 vCPUs (AMD EPYC).", "rev-vdW-DF2 single point on a slab in our DFT code, with a search for lower electronic states (220 atoms): 237 s on 16 vCPUs (Intel Xeon).", "rev-vdW-DF2 force constants of an adsorbate by finite differences in our DFT code, 2 runs (229 atoms): 1,862 to 3,283 s each on 16 vCPUs (AMD EPYC, Intel Xeon)."]}